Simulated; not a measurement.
{"formula": "Ag2TiIn", "space_group": "Fm-3m", "property": "relaxed structure and formation energy", "method": {"name": "r²SCAN", "program": "dft", "known_error": "On alloys and other crystals with few anions or none in our tests, it missed measured formation enthalpies by 0.05 eV per atom and volumes by 1.5% on average. Its competing phases and elements may have used any of our builds. Put on one zero, their energies agreed within 0.13 meV per atom in nine of ten, but about one magnetic run in fifty ended in another state."}, "notes": ["A learned potential took the relaxation's first steps, and DFT finished it. No distortion of lower symmetry was looked for, except any that an order of spins or orbitals brings, so the crystal may be unstable against one.", "The hull is built from a list of measured and predicted phases of these elements, in the same method. Most of those were relaxed by a learned potential and then loosely by DFT, which in a few left the potential's cell as it was.", "In our tests the cohesive energies of 22 transition metals missed by 0.4 eV per atom on average, and a compound carries its elements' errors in proportion.", "The states at the Fermi level are averaged over about 0.1 eV.", "The formation energy is relative to fcc Ag, ω-Ti (lower in r²SCAN than its usual form) and tetragonal In.", "Our list of phases has no other structure of this formula, so none was compared.", "r²SCAN can give a metal moments that are too large, or that the real one lacks, and can choose the wrong order."], "caution": "Some of these results are doubtful; see the notes after them.", "values": {"formation_energy_eV_per_atom": -0.022, "energy_above_hull_meV_per_atom": 109, "cohesive_energy_eV_per_atom": 3.23, "band_gap_eV": 0.0, "states_at_fermi_level_per_eV_per_atom": 0.39, "unenhanced_sommerfeld_coefficient_mJ_per_K2_per_mol_of_atoms": 0.92, "density_g_per_cm3": 8.68, "volume_Å3_per_atom": 18.11, "magnetic_order": "antiferromagnetic", "kind_of_order_is_decided_in_this_method": true, "net_moment_μB_per_formula_unit": 0.0, "dimensions_of_bonding": 3, "is_polar": false, "nearest_neighbours_Å": {"Ag–In": 2.87, "Ag–Ti": 2.87}, "neighbours": {"Ag": "4 Ti at 2.87 Å, 4 In at 2.87 Å and 6 Ag at 3.31 Å", "Ti": "8 Ag at 2.87 Å and 6 In at 3.31 Å", "In": "8 Ag at 2.87 Å and 6 Ti at 3.31 Å"}, "lowest_mixture_of_other_formulas": [{"formula": "TiIn", "space_group": "P4/mmm", "share_of_atoms": 0.5, "formation_energy_eV_per_atom": -0.263, "structure_is_from": "the Materials Project"}, {"formula": "Ag", "share_of_atoms": 0.5}], "energy_above_that_mixture_meV_per_atom": 109}, "structure": {"cell": {"a": 6.617}, "sites": [["Ag", "8c", 0.25, 0.25, 0.25], ["Ti", "4a", 0, 0, 0], ["In", "4b", 0.5, 0.5, 0.5]], "relaxed_in": "r²SCAN", "before_relaxation": {"source": "a calculated one from the Alexandria database", "space_group": "Fm-3m", "cell": {"a": 6.654}, "sites": [["Ag", "8c", 0.25, 0.25, 0.25], ["Ti", "4a", 0, 0, 0], ["In", "4b", 0.5, 0.5, 0.5]]}}, "notes_on_the_results": {"notes": ["The relaxed crystal is itself among the listed phases, one built by analogy with a form of Cu₂TiIn.", "In its magnetic order, a distortion shifts atoms by up to 0.02 Å, which is averaged out in the structure that is given."]}, "run_times": {"relaxation_and_ground_state": ["The learned potential PET-MAD, first guess at the structure, which DFT may not use (4 atoms): 13 s on 4 vCPUs (AMD EPYC).", "r²SCAN single point, 10 runs: from 5 s (4 atoms, 432 k-points, light settings) to 17 s (8 atoms, 256 k-points, spin-polarised, light settings) on 4 vCPUs (Intel Xeon), summing to 1.7 min.", "r²SCAN single point (8 atoms, 784 k-points, spin-polarised): 8 s on 16 vCPUs (Intel Xeon).", "r²SCAN relaxation, 2 runs (4 atoms, 8×8×8 k-mesh, spin-polarised, 4 steps): 12 to 13 s each on 4 vCPUs (Intel Xeon).", "r²SCAN relaxation, 5 runs (spin-polarised): from 8 s to 23 s (both of those: 4 atoms, 14×14×14 k-mesh, 4 steps) on 16 vCPUs (Intel Xeon), summing to 65 s.", "r²SCAN single point with band energies (8 atoms, 784 k-points, bands at 154 k-points, spin-polarised): 24 s on 16 vCPUs (Intel Xeon).", "Together these used 35 vCPU-minutes."]}}